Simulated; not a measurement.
{"what": "Modifying a surface, as before an etch: added N, on bare Mo(110)", "coverage": "1 N atom in the cell, which is 1.2 per nm², or 1/12 for each (1×1) cell of the unreconstructed face", "series": "The coverage changes, through 1, 3, 4, 6, 9 and 12 in the cell.", "method": "Plane-wave PAW DFT in our DFT code, with a smooth cutoff centred on 570 eV, a shifted 4×4 mesh, a dipole correction, and Gaussian smearing of 0.2 eV, extrapolated to zero. Slabs and gases were relaxed in r²SCAN+rVV10. RPBE and rev-vdW-DF2 are single points on the r²SCAN+rVV10 structures and lattice, and of those only rev-vdW-DF2 has dispersion. The cell keeps the untreated lattice, so a modified layer can be strained. Energies have no zero-point, thermal or spin–orbit terms, and none is a barrier. Each slab's energy had a search for lower electronic states, spin-polarised ones included. Each gas is the lowest of a few shapes, in each functional's own lowest spin, which needn't be the measured ground state.", "starting_surface": "Mo₆₀, over 83.9 Å². The slab was cut from the bulk crystal, with 5 atomic layers. The lowest 2 are held at the bulk's places.", "search": "Basin hopping with short anneals, on the learned potentials PET-MAD-XS and PET-MAD-S (1.6), which have no spin, tried 5,915 structures, with the added atoms on the surface, in its bonds and beneath it. The surface's own atoms could move, but none was added or lost. A structure didn't count if a molecule had come off, if two like added atoms had bonded, if one lay among the held atoms, or if it stood over 6 Å above the starting top. DFT calculated 2 of them and relaxed 2, with PET-MAD-S choosing the optimiser's steps. DFT ranked them without spin, apart from the few that had a search for lower states. The lowest in this cell needn't be the real surface's form, nor one that it can reach.", "known_errors": "This kind's check against measurements passed for structures, and missed for energies and levels. In r²SCAN+rVV10, 25 bond lengths of adatoms on metals, Si and Ge were off by a mean 1.3% (0.03 Å), and the commonest site was right in all 30 layers, though for I on Ni(100) the lowest structure was a rebuilt one, and not the measured overlayer. It overbound H, O, Cl and I on metals by a mean 12% of the bond to the free atom (0.41 eV in 14 cases, against a mark of 8%), and by 28% in the four with a halogen. On those 14, rev-vdW-DF2 erred by 12% and RPBE by 5%. They take the lowest calculated coverage, which can be below the measured one. In r²SCAN+rVV10, eight changes of a work function, ionisation energy or electron affinity were off by a mean 38% (0.51 eV, against a mark of 25%), and 11 of 12 measured signs were right. The largest error was 87% (2.6 eV), for O on diamond, where the search found a rebuilt layer that the real surface needn't have. Against nine measured enthalpies of reactions among main-group gases, the bare electronic energies were off by a mean 2% (0.16 eV) in r²SCAN+rVV10, 8% in RPBE, 5% in rev-vdW-DF2 and 2% in HSE06. Against four of tungsten's fluorides, which also lack spin–orbit coupling, r²SCAN+rVV10 overbound by a mean 7% (0.9 eV). Removal energies haven't been checked against measurements, and aren't etch rates. They can jump by several eV between coverages, with how well the hole heals. Of about 1,600 whose remaining atoms another calculation also reached, a fifth were over 10% lower with the rest in its lowest known form. RPBE's removal energies can be far below the others'. In one test each on Si, TiN and HfO₂, relaxing the slabs in RPBE at its own volume raised them by 1, 5 and 19% (up to 0.65 eV), which closed under a fifth of that difference. A second search, twice as hard and from another seed, ended over 0.05 eV a cell above or below the first in 3 of 78 plain overlayers, and in 33 of 76 rebuilt layers. Those 33 differed by a median 3% of the mean reaction energy (0.04 eV), and four by over 10%. On the same structures and one k-point, VASP differed from our DFT code by a mean 0.7% in both 173 reaction energies (0.01 eV) and 100 removal energies (0.03 eV). We relaxed two coverages of F on this face again in r²SCAN+rVV10, on a slab with two more free layers. That moved their mean energies from F₂ by under 1%, and their changes of the work function by at most 0.07 eV (3%).", "lowest_structure_in_r²SCAN+rVV10": "The added atoms lie on the surface, and break none of its back bonds.", "reaction_energies_eV (negative is downhill)": [{"reaction": "1/2 N₂(g) → N(surface)", "mean_from_the_starting_surface": {"r²SCAN+rVV10": -1.88, "RPBE": -1.3, "rev-vdW-DF2": -1.7}, "methods_on_its_sign": "they agree"}, {"reaction": "N(g) → N(surface)", "mean_from_the_starting_surface": {"r²SCAN+rVV10": -6.67, "RPBE": -6.36, "rev-vdW-DF2": -6.85}, "methods_on_its_sign": "they agree"}, {"reaction": "NH₃(g) → N(surface) + 3/2 H₂(g)", "mean_from_the_starting_surface": {"r²SCAN+rVV10": -0.88, "RPBE": -0.5, "rev-vdW-DF2": -0.86}, "methods_on_its_sign": "they agree"}], "taking_off_an_atom": {"about": "The energy to take one atom of the surface into the gas, alone or with ligands from within 5 Å. PET-MAD-S ranked up to 12 unlike atoms that have enough within that reach, mostly with only their own and the nearest others, and DFT relaxed what the easiest of those left behind. That had no further search, so each value is an upper bound on its reaction's energy in this cell. A lone atom was taken from a modified site. Bonds and moves are net changes, since a like atom can drop into the hole. Only these products were tried.", "from_this_surface": [{"leaves_as": "Mo(g)", "its_unpaired_electrons_in_r²SCAN+rVV10": 6, "energy_eV": {"r²SCAN+rVV10": 7.42, "RPBE": 6.93, "rev-vdW-DF2": 7.98}, "methods_on_the_sign": "they agree", "bonds_cut": {"Mo–Mo": 6, "Mo–N": 1}, "net_bonds_gained_by_the_rest": {"Mo–N": 3}, "atoms_tried": 1, "largest_move_of_the_rest_Å": 1.03}], "from_the_starting_surface": [{"leaves_as": "Mo(g)", "its_unpaired_electrons_in_r²SCAN+rVV10": 6, "energy_eV": {"r²SCAN+rVV10": 7.62, "RPBE": 7.07, "rev-vdW-DF2": 8.24}, "methods_on_the_sign": "they agree", "bonds_cut": {"Mo–Mo": 6}, "atoms_tried": 1, "largest_move_of_the_rest_Å": 0.08}]}, "the_modified_layer": {"about": "All in r²SCAN+rVV10, as means over each group. For the surface's own atoms, two numbers are the values before and after the modification. Bonds are judged by distance. A back bond joins two of the starting surface's atoms, other than H and terminal groups, and counts as broken once it's 25% longer or another atom has gone into it. ICOHP (more negative for a stronger covalent bond, and not a bond energy) and the bond order ICOBI come from our DFT code's own, still provisional projection, and compare only between bonds of the same elements. Bader's charges are left out where their basins are in doubt. Löwdin's depend on the projection, and show only trends.", "added_atoms": [{"atoms": "1 N, bonded to 2 Mo", "height_over_those_Å": 1.09, "Bader_charge_e": -1.27, "Löwdin_charge_e": -0.71, "N–Mo": {"length_Å": 1.926, "ICOHP_eV": -6.34, "ICOBI": 0.98}}], "lowest_and_highest_added_atom_over_the_starting_top_Å": [1.15, 1.15], "mean_distance_to_the_nearest_like_added_atom_Å": {"N": 8.89}, "the_surface's_atoms": [{"atoms": "2 Mo, bonded to 1 N of the added atoms", "rise_Å": 0.06, "Bader_charge_e": [-0.07, 0.4], "change_of_Löwdin_charge_e": 0.24, "back_bonds_an_atom": {"before": 6.0, "kept": 6.0}, "kept_back_bonds": {"to": "Mo", "length_Å": [2.695, 2.724], "ICOHP_eV": [-2.27, -1.98], "ICOBI": [0.627, 0.515]}}], "broken_back_bonds_in_the_cell": 0}, "levels_eV": {"work_function_before_and_after": {"r²SCAN+rVV10": [4.66, 4.77], "RPBE": [4.38, 4.49], "rev-vdW-DF2": [4.78, 4.89]}, "its_change": {"r²SCAN+rVV10": 0.11, "RPBE": 0.11, "rev-vdW-DF2": 0.12}}, "other_structures": {"others_that_r²SCAN+rVV10_relaxed_to_within_0.01_to_0.2_eV_a_cell": 0}, "structure": {"about": "Relaxed in r²SCAN+rVV10, in Cartesian Å, and without its 36 deepest atoms.", "cell": [[10.428, 0.0, 0.0], [-3.792, 8.044, 0.0], [0.0, 0.0, 28.0]], "added": ["N 0.48 2.67 11.95"], "others": ["Mo 1.43 0.66 10.87", "Mo -0.48 4.70 10.87", "Mo 9.47 2.01 10.86", "Mo 1.91 3.36 10.86", "Mo -2.83 6.04 10.82", "Mo -0.01 7.37 10.82", "Mo 7.11 3.35 10.80", "Mo 4.26 2.01 10.80", "Mo 2.37 6.03 10.80", "Mo 5.21 7.38 10.80", "Mo 6.66 0.68 10.79", "Mo 4.71 4.68 10.79", "Mo 0.95 5.35 8.70", "Mo 10.42 0.01 8.70", "Mo 8.53 4.01 8.70", "Mo 2.84 1.35 8.70", "Mo -1.42 6.70 8.70", "Mo 6.17 5.37 8.68", "Mo 1.41 8.04 8.68", "Mo 3.79 6.70 8.68", "Mo 5.69 2.68 8.68", "Mo 0.47 2.68 8.67", "Mo 3.35 4.03 8.64", "Mo 8.03 1.33 8.64"]}, "run_times": ["r²SCAN+rVV10 relaxation of the starting surface in our DFT code, with other functionals' single points (60 atoms): 2,404 s on 16 vCPUs (AMD EPYC).", "r²SCAN+rVV10 relaxations of a gas in our DFT code, with other functionals' single points, 5 runs (1 to 4 atoms): 29 to 924 s each on 8 vCPUs (AMD EPYC, Intel Xeon).", "relaxations with the treatment undone, on the learned potential PET-MAD-S (1.6): 13 s on 32 vCPUs (AMD EPYC 9755).", "r²SCAN+rVV10 relaxations of the surfaces that products leave behind, in our DFT code, with other functionals' single points, 2 runs (59 to 60 atoms): 1,392 to 1,781 s each on 32 vCPUs (AMD EPYC, Intel Xeon).", "basin hopping on the learned potentials PET-MAD-XS and PET-MAD-S (1.6), 2 runs (61 atoms): 438 to 649 s each on 16 vCPUs (Intel Xeon).", "r²SCAN+rVV10 relaxations of a coverage's candidates in our DFT code, with other functionals' single points (61 atoms): 1,531 s on 32 vCPUs (Intel Xeon)."]}